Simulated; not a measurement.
{"formula": "C6H11Cl3O2", "space_group": "P2_1", "property": "electric field gradients and quadrupole couplings", "method": {"name": "r²SCAN+rVV10", "program": "dft", "known_error": "In our tests on 74 crystals, 83 quadrupole couplings of various elements lay typically 10% from the measured ones, and within 25% four times in five, though small ones can be far off."}, "notes": ["The gradients are for atoms at rest. Vzz is the tensor's principal value of largest size. A coupling is the size of eQVzz/h, for the isotope's tabulated quadrupole moment Q (Stone, IAEA, INDC(NDS)-0833, 2021). A site's number counts its element's sites in the structure's order.", "Our tests had no ²H. Where water or a CH₃, NH₃ or NH₄ group turns, a measured coupling is an average, and can be far smaller.", "The remaining notes are on the crystal's structure and ground state.", "Another structure of this formula, in space group P2_1/c, lies 6 meV per atom below the crystal.", "In a crystal of molecules, the gap in r²SCAN+rVV10 was typically 35 to 45% narrower than by G₀W₀ in our tests."], "caution": "Some of these results are doubtful; see the notes after them.", "structure": {"cell": {"a": 7.838, "b": 5.933, "c": 9.532, "beta": 96.85}, "sites": [["C", "2a", 0.0432, 0, 0.1984], ["C", "2a", 0.0637, 0.626, 0.704], ["C", "2a", 0.1702, 0.835, 0.2762], ["C", "2a", 0.189, 0.8002, 0.7776], ["C", "2a", 0.2963, 0.9094, 0.6728], ["C", "2a", 0.4284, 0.7587, 0.6175], ["H", "2a", 0.0412, 0.7262, 0.4324], ["H", "2a", 0.0848, 0.3779, 0.3725], ["H", "2a", 0.0409, 0.4126, 0.8831], ["H", "2a", 0.1163, 0.9302, 0.8252], ["H", "2a", 0.1374, 0.4972, 0.655], ["H", "2a", 0.2073, 0.9771, 0.5865], ["H", "2a", 0.2398, 0.749, 0.1997], ["H", "2a", 0.2627, 0.9262, 0.3504], ["H", "2a", 0.3644, 0.6136, 0.5636], ["H", "2a", 0.4786, 0.1988, 0.2966], ["H", "2a", 0.496, 0.8486, 0.5411], ["O", "2a", 0.0444, 0.2334, 0.4075], ["O", "2a", 0.0831, 0.6668, 0.3467], ["Cl", "2a", 0.1687, 0.1958, 0.1077], ["Cl", "2a", 0.3243, 0.6734, 0.9216], ["Cl", "2a", 0.3986, 0.1586, 0.7535]], "relaxed_in": "r²SCAN+rVV10", "starting_structure": "a measured one from the Crystallography Open Database"}, "values": {"sites": {"C1": {"Vzz_1e21_V_per_m2": 4.74, "asymmetry": 0.27}, "C2": {"Vzz_1e21_V_per_m2": 3.58, "asymmetry": 0.35}, "C3": {"Vzz_1e21_V_per_m2": 4.01, "asymmetry": 0.47}, "C4": {"Vzz_1e21_V_per_m2": 4.1, "asymmetry": 0.37}, "C5": {"Vzz_1e21_V_per_m2": 4.35, "asymmetry": 0.3}, "C6": {"Vzz_1e21_V_per_m2": 1.1, "asymmetry": 0.5}, "H1": {"Vzz_1e21_V_per_m2": 3.3, "asymmetry": 0.16, "isotope": "2H", "quadrupole_coupling_size_MHz": 0.228, "highest_NQR_line_MHz": 0.18}, "H2": {"Vzz_1e21_V_per_m2": 3.17, "asymmetry": 0.17, "isotope": "2H", "quadrupole_coupling_size_MHz": 0.219, "highest_NQR_line_MHz": 0.173}, "H3": {"Vzz_1e21_V_per_m2": 2.66, "asymmetry": 0.03, "isotope": "2H", "quadrupole_coupling_size_MHz": 0.183, "highest_NQR_line_MHz": 0.139}, "H4": {"Vzz_1e21_V_per_m2": 2.64, "asymmetry": 0.02, "isotope": "2H", "quadrupole_coupling_size_MHz": 0.182, "highest_NQR_line_MHz": 0.138}, "H5": {"Vzz_1e21_V_per_m2": 2.57, "asymmetry": 0.04, "isotope": "2H", "quadrupole_coupling_size_MHz": 0.178, "highest_NQR_line_MHz": 0.135}, "H6": {"Vzz_1e21_V_per_m2": 2.66, "asymmetry": 0.03, "isotope": "2H", "quadrupole_coupling_size_MHz": 0.184, "highest_NQR_line_MHz": 0.139}, "H7": {"Vzz_1e21_V_per_m2": 2.68, "asymmetry": 0.07, "isotope": "2H", "quadrupole_coupling_size_MHz": 0.185, "highest_NQR_line_MHz": 0.142}, "H8": {"Vzz_1e21_V_per_m2": 2.68, "asymmetry": 0.09, "isotope": "2H", "quadrupole_coupling_size_MHz": 0.185, "highest_NQR_line_MHz": 0.143}, "H9": {"Vzz_1e21_V_per_m2": 2.79, "asymmetry": 0.05, "isotope": "2H", "quadrupole_coupling_size_MHz": 0.193, "highest_NQR_line_MHz": 0.147}, "H10": {"Vzz_1e21_V_per_m2": 2.76, "asymmetry": 0.04, "isotope": "2H", "quadrupole_coupling_size_MHz": 0.191, "highest_NQR_line_MHz": 0.145}, "H11": {"Vzz_1e21_V_per_m2": 2.84, "asymmetry": 0.03, "isotope": "2H", "quadrupole_coupling_size_MHz": 0.196, "highest_NQR_line_MHz": 0.149}, "O1": {"Vzz_1e21_V_per_m2": -15.8, "asymmetry": 0.95, "isotope": "17O", "quadrupole_coupling_size_MHz": 9.81, "highest_NQR_line_MHz": 2.61}, "O2": {"Vzz_1e21_V_per_m2": -15.9, "asymmetry": 0.95, "isotope": "17O", "quadrupole_coupling_size_MHz": 9.82, "highest_NQR_line_MHz": 2.62}, "Cl1": {"Vzz_1e21_V_per_m2": 34.1, "asymmetry": 0.01, "Vzz_axis": "towards a neighbouring C", "isotope": "35Cl", "quadrupole_coupling_size_MHz": 67.4, "highest_NQR_line_MHz": 33.7}, "Cl2": {"Vzz_1e21_V_per_m2": 36.2, "asymmetry": 0.03, "Vzz_axis": "towards a neighbouring C", "isotope": "35Cl", "quadrupole_coupling_size_MHz": 71.4, "highest_NQR_line_MHz": 35.7}, "Cl3": {"Vzz_1e21_V_per_m2": 34.6, "asymmetry": 0.02, "Vzz_axis": "towards a neighbouring C", "isotope": "35Cl", "quadrupole_coupling_size_MHz": 68.4, "highest_NQR_line_MHz": 34.2}}}, "ground_state": {"method": "r²SCAN+rVV10", "program": "dft", "energy_above_hull_meV_per_atom": 160, "magnetic_order": "none"}, "notes_on_the_results": {"notes": ["By Löwdin's projections, Cl1's p orbital along the axis of Vzz holds 1.30 electrons, and the two across it 1.95 each on average; Cl2's p orbital along the axis of Vzz holds 1.28 electrons, and the two across it 1.96 each on average; Cl3's p orbital along the axis of Vzz holds 1.29 electrons, and the two across it 1.96 each on average. These counts move charge from anions to cations, so they compare only between sites with like neighbours, and to about 0.03 electron. In our tests such counts followed large changes of a gradient, but not always those of about 10%.", "Where the asymmetry is near 1, Vzz's sign and axis say little.", "The remaining notes are on the crystal's structure and ground state.", "Its volume ends 7% smaller than in the measured structure from which it began. The calculation leaves out thermal and zero-point expansion."]}, "run_times": {"this_property": ["r²SCAN+rVV10 single point with electric field gradients (44 atoms, 96 k-points): 18 s on 16 vCPUs (AMD EPYC).", "r²SCAN+rVV10 single point (44 atoms, 96 k-points): 35 s on 16 vCPUs (AMD EPYC).", "Together these used 14 vCPU-minutes."]}}